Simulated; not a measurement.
{"series": "The resistance of grain boundaries in Cu (fcc): twist on (001)", "what_changes": "the twist angle. A member keeps its usual name, which may be another description of the same boundary.", "about": "These values are gathered from the members' own records, and the series may have further members that aren't given here. A pair of members is compared in the methods that have both. The methods disagree on it if two put it in opposite orders, each by more than any stated margin, and it's otherwise too close to tell if one is within that margin. Signs are counted likewise. A percentage is null where the mean size is within the margin. Agreement between methods doesn't show that they're right.", "quantities": [{"quantity": "the specific resistance at 300 K, in fΩ m²", "methods_and_checks": ["Landauer transmission from plane-wave DFT, in r²SCAN, PBEsol and LAK (the meta-GGA of Lebeda, Aschebrock and Kümmel), across one flat, ordered boundary that r²SCAN relaxed from potentials' proposals. The resistance leaves out the perfect crystals' ballistic one. This method missed its lab check. As a share of what measured polycrystals show for each boundary crossed, which is itself uncertain by up to twofold, the median resistance of clean coincidence boundaries was about 90% in Al, 20% in Cu and 20% in Ni. Against less certain measurements it was about 50% in Au and 80% in Mo. Aluminium's coherent twin resisted 9 times as much as in its one measurement, in each of two programs. Earlier studies by this method missed too, as real boundaries in bulk metals resisted more than the calculated ones."], "members": [{"member": "Σ13 (001) twist boundary, at 22.6°", "r²SCAN": 0.112, "PBEsol": 0.114, "LAK": 0.11}, {"member": "Σ5 (001) twist boundary, at 36.9°", "r²SCAN": 0.158, "PBEsol": 0.16, "LAK": 0.156}], "agreement": {"margin": 0.005, "all methods": {"on_each_member's_sign": {"agree": 2, "disagree": 0}, "on_each_pair's_order": {"agree": 1, "disagree": 0}}, "PBEsol against r²SCAN": {"on_each_member's_sign": {"agree": 2, "disagree": 0}, "on_each_pair's_order": {"agree": 1, "disagree": 0}, "mean_difference": 0.002, "mean_absolute_difference_as_percent_of_the_mean_size": 1.5, "mean_absolute_difference_in_changes_between_members_as_percent_of_their_mean_size": 0.0}, "LAK against r²SCAN": {"on_each_member's_sign": {"agree": 2, "disagree": 0}, "on_each_pair's_order": {"agree": 1, "disagree": 0}, "mean_difference": -0.002, "mean_absolute_difference_as_percent_of_the_mean_size": 1.5, "mean_absolute_difference_in_changes_between_members_as_percent_of_their_mean_size": 0.0}}}]}